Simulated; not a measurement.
{"formula": "KTl3V2Cl9", "space_group": "C2/m", "property": "effective masses", "method": {"name": "r²SCAN+U+rVV10 without spin–orbit coupling or phonons, as the bare bands' conductivity masses, averaged over each edge's carriers at 300 K", "program": "The DFT code and BoltzTraP2 26.3.1"}, "notes": ["A carrier's mass is the harmonic mean over directions.", "The distance to the next band is the least at one k-point, among the states within 0.1 eV of the edge.", "The moments are held in their order, which a real crystal may have lost at 300 K. Another order, even of nearly the same energy, can halve or double a heavy mass.", "Values are capped at 50 mₑ. A heavier mass is only rough, and the interpolation's noise can make it far too light.", "These masses can depend strongly on the U, and with the same U two codes differed by a quarter in one of our tests. Real carriers in such a crystal may hop as small polarons, which are left out.", "The remaining notes are on the crystal's structure and ground state.", "In our tests on five chlorides and bromides, the gap in r²SCAN with a U was up to 1.5 eV too narrow.", "r²SCAN+U+rVV10 can choose the wrong magnetic order, or give one to a crystal that really has none.", "With a U, an order of the d orbitals can distort a crystal far more than it really does."], "caution": "Some of these results are doubtful; see the notes after them.", "structure": {"cell": {"a": 12.034, "b": 7.023, "c": 9.85, "beta": 90.72}, "sites": [["K", "2a", 0, 0, 0], ["Tl", "2c", 0, 0, 0.5], ["Tl", "4i", 0.324, 0, 0.7676], ["V", "4i", 0.335, 0, 0.3486], ["Cl", "2d", 0, 0.5, 0.5], ["Cl", "4f", 0.25, 0.25, 0.5], ["Cl", "4i", 0.1686, 0, 0.2224], ["Cl", "8j", 0.0875, 0.2544, 0.7834]], "relaxed_in": "r²SCAN+U+rVV10 (U = 1 eV on V)", "starting_structure": "a calculated one from the Alexandria database"}, "values": {"electron_mass_mₑ": 21, "electron_masses_by_direction_mₑ": {"at 10° from [101]": 12, "along b": 25, "at 2° from [10−1]": "over 50"}, "electron_density_of_states_mass_mₑ": 8.8, "effective_density_of_conduction_states_at_300_K_per_cm3": 6.5e+20, "distance_to_the_next_conduction_band_of_its_spin_eV": 2.04, "hole_mass_mₑ": 12, "hole_masses_by_direction_mₑ": {"at 15° from [101]": 6.8, "along b": 19, "at 24° from c": 21}, "hole_density_of_states_mass_mₑ": 8.0, "effective_density_of_valence_states_at_300_K_per_cm3": 5.7e+20, "distance_to_the_next_valence_band_of_its_spin_eV": 0.44}, "ground_state": {"method": "r²SCAN+U+rVV10", "program": "dft", "energy_above_hull_meV_per_atom": 60, "magnetic_order": "antiferromagnetic"}, "notes_on_the_results": {"notes": ["Electrons: 12.2 mₑ at 10° from [101], 24.9 along b and 55 at 2° from [10−1], with a harmonic mean of 21.4. Their density-of-states mass, with all bands and valleys, is 8.78 mₑ. At the edge's own wavevector, the next band of its spin lies 2.11 eV higher. Among the states within 0.1 eV of the edge, that vertical distance falls to about 2.04 eV.", "The gap of these bands, 0.16 eV, is well under HSE06's, 0.34, but HSE06 can overstate the gaps of such compounds, so either may be the nearer.", "The real crystal may be a metal, without these band edges.", "The magnetic cell is twice as large as the crystal's primitive cell. That folds the bands, so the next band can be the same one, brought from another wavevector.", "The remaining notes are on the crystal's structure and ground state.", "The crystal's relaxation began in space group P-3m1 with 15 atoms in the primitive cell, and didn't keep that symmetry.", "The ground state's band edges weren't searched for again with spin–orbit coupling, so its gap with that may be too wide."], "on_the_method": {"known_error": "We have no test on magnets or on bands as narrow as its electrons' and holes', whose masses depend strongly on the functional and the U, and whose real carriers often hop as small polarons."}}, "run_times": {"this_property": ["r²SCAN+U+rVV10 single point with band energies, 4 runs (30 atoms, 128 k-points, spin-polarised): from 1.7 min (bands at 23 k-points) to 8.0 min (bands at 320 k-points) on 16 vCPUs (Intel Xeon), summing to 19 min.", "BoltzTraP2, band interpolation and Boltzmann transport (30 atoms, 6 bands, 101 irreducible k-points): 2 s on 4 vCPUs (AMD EPYC).", "Together these used 5.1 vCPU-hours."]}}